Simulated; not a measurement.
{"formula": "Ni9Zn2Ge", "space_group": "P4/mmm", "property": "band gap", "method": {"name": "HSE06, without phonons or spin–orbit coupling", "program": "dft", "known_error": "In our tests HSE06 closed several narrow gaps, of up to 0.3 eV, and an optical one of 0.75 eV. A zero can also be false where the real crystal has a lower symmetry."}, "notes": ["The remaining notes are on the crystal's structure and ground state.", "r²SCAN can give a metal moments that are too large, or that the real one lacks, and can choose the wrong order."], "values": {"band_gap_eV": 0.0}, "structure": {"cell": {"a": 3.536, "c": 10.59}, "sites": [["Ni", "1a", 0, 0, 0], ["Ni", "2e", 0, 0.5, 0.5], ["Ni", "2g", 0, 0, 0.3323], ["Ni", "4i", 0, 0.5, 0.1655], ["Zn", "2h", 0.5, 0.5, 0.3341], ["Ge", "1c", 0.5, 0.5, 0]], "relaxed_in": "r²SCAN", "starting_structure": "a calculated one from the Alexandria database"}, "ground_state": {"method": "r²SCAN", "program": "dft", "energy_above_hull_meV_per_atom": 17, "band_gap_eV": 0.0, "magnetic_order": "ferromagnetic"}, "notes_on_the_results": {"notes": ["Neither spin has a gap at the Fermi level in HSE06."]}, "run_times": {"this_property": ["HSE06 single point with band energies (12 atoms, 128 k-points, bands at 9 k-points, spin-polarised): 54 s on 16 vCPUs (AMD EPYC).", "HSE06 single point (12 atoms, 128 k-points, spin-polarised): 47 s on 16 vCPUs (AMD EPYC).", "Together these used 27 vCPU-minutes."]}}